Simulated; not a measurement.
{"material": "amorphous SiO₂/largely crystalline HfO₂ with an oxide layer of 75% Ga and 25% Al", "family": "dipole layers between amorphous silica and largely crystalline hafnia", "design": {"dopant": "Al", "codopant": "Ga", "share": 75}, "added_cations_1e14_per_cm2": {"Al": 1.81, "Ga": 5.44}, "method": "Learned potentials made this structure. NEP89 quenched the two films, and PET-MAD relaxed them, and then, with every mass set to 25 u, melted the middle of the stack at 5000 K, held it at 3200 K for 4.5 ps, cooled it to 1400 K in 9 ps and then to 100 K, and relaxed it. r²SCAN at 500 eV (PAW, Γ point, dipole correction) then relaxed it for up to 12 steps, towards 0.12 eV/Å. Atoms tagged 0 stayed where the potentials put them, and those tagged 2 moved as one body. The undoped stacks' and crystalline oxides' values were calculated beforehand in the DFT code, with the same PAW files. A threshold shift is the vacuum step of a blank, which is the same stack with a layer of HfO₂, less this stack's.", "check_against_measurements": "This method missed its check: for six elements, differences between mean shifts were 0.32 V off, where 0.25 was allowed and predicting no change gives 0.44. That supports a large change's direction, and not its size. The other quantities are unchecked. Measured with Al alone, in other stacks: +40 mV for each 10¹⁴/cm² (Suarez-Segovia et al., IEEE Electron Device Letters), and +0.12 V for 0.56 nm of its oxide (Zheng et al., IEEE Transactions on Electron Devices, 2022). No measured shift was compared for Ga.", "limits": "There is no silicon channel, gate metal or fixed charge, and the layer was put at the interface by hand. The potentials have no explicit long-range electrostatics. PET-MAD's energies favour large dipoles more than r²SCAN's do, so it probably exaggerates differences between layers. The slab's free faces can set its gap. The melt's height is fixed by an assumed volume for each oxide, which the added thickness mostly repeats.", "note": "This is one small glass. Its step scatters from glass to glass by 0.6 to 1.2 V, depending on the layer, so only the mean of many is a prediction. A state's shares are as the DFT code divides it among the atoms, and another division would give other shares.", "zero_of_the_shifts": "The blank only adds HfO₂ to HfO₂, which should shift nothing, yet its vacuum step lies 0.26 ± 0.05 V from that of the stack with no layer, for an unknown cause. So the zero of these shifts is unsure by about that much, and those from the blank were mostly more negative than the measured ones.", "threshold_shift_of_all_cells_V": {"mean": 0.098, "standard_error": 0.073, "cells": 128, "mean_from_the_stack_with_no_layer": 0.363}, "r2SCAN": {"vacuum_step_hafnia_less_silica_eV": -0.85, "slab_gap_eV": 4.141, "highest_filled_state_shares": {"O": 0.96, "Si": 0.01, "Hf": 0.01, "Ga": 0.02, "Al": 0.0}, "lowest_empty_state_shares": {"O": 0.5, "Si": 0.01, "Hf": 0.32, "Ga": 0.15, "Al": 0.02}, "threshold_shift_V": -1.536, "largest_force_left_eV_per_angstrom": 0.07, "dopants": {"Al": {"effective_coordination_number": 4.17, "oxygen_bond_angstrom": 1.823, "share_of_its_oxygens_on_Si": 0.33, "share_of_its_oxygens_on_Hf": 0.67}, "Ga": {"effective_coordination_number": 4.11, "oxygen_bond_angstrom": 1.876, "share_of_its_oxygens_on_Si": 0.5, "share_of_its_oxygens_on_Hf": 0.55}}, "Si_O_Si_bridges": 39, "oxygens_on_one_Si": 17, "O_O_bonds": 0}, "structure_from_the_learned_potentials": {"cell_angstrom": [10.5, 10.5, 29.0], "elements": "O Si Si Si O O O Si O O O Si Si O Si O Si Si Si O Si O O Si O O O Si Si O O O O O Si O O Si O O Si O O O O Si O O Si O O O O Si O Si O O O Si Si O O Si O O O O O O O O Hf O O Hf O O O O Hf O O Hf Hf O Hf O O O Hf O Hf O O O O O Hf O Hf O O O Hf O O Hf O O Hf Hf O O Hf O O O O Hf Hf O O O O Hf O Hf O O Hf O O O Hf O O O Hf O Hf O O Hf O Ga O O O Ga Al O O Ga O O O Al Ga O Ga O Ga O", "tags": "11100011111001000110111001011001110001011000001100101011000001110010000121212211121221122211111221212111221211112122221122111122221211222222112111111111111111111111", "positions_angstrom": [[2.309, 3.511, 11.973], [3.62, 4.349, 11.636], [6.589, 7.116, 9.529], [1.159, 3.825, 6.243], [6.919, 7.622, 6.259], [6.469, 1.469, 6.48], [10.368, 4.127, 10.167], [9.583, 2.942, 10.861], [1.484, 1.053, 13.436], [7.626, 0.499, 11.505], [3.106, 0.389, 11.491], [8.874, 3.632, 6.568], [10.361, 4.846, 8.744], [9.967, 9.358, 14.807], [3.841, 4.795, 6.047], [1.033, 4.197, 7.83], [7.846, 0.888, 7.157], [8.024, 1.258, 10.186], [3.885, 9.862, 10.495], [4.77, 3.497, 5.648], [7.838, 7.022, 12.242], [9.734, 1.33, 9.99], [5.838, 10.314, 13.504], [8.081, 8.376, 7.142], [1.217, 0.791, 8.48], [9.397, 7.09, 12.693], [1.856, 8.238, 7.66], [6.518, 9.943, 12.104], [0.33, 0.06, 9.61], [8.982, 2.022, 6.862], [10.392, 9.069, 9.112], [4.738, 4.355, 12.808], [5.381, 7.363, 10.582], [6.897, 6.207, 13.291], [2.26, 1.358, 7.377], [3.602, 4.779, 7.646], [3.718, 9.927, 8.87], [9.26, 10.342, 15.921], [2.317, 4.683, 5.454], [8.002, 2.863, 10.455], [1.633, 5.008, 14.931], [7.567, 8.204, 8.702], [1.594, 2.268, 6.228], [10.159, 4.002, 5.617], [4.715, 6.122, 5.725], [6.066, 3.047, 6.531], [3.263, 5.94, 11.437], [5.44, 10.007, 10.87], [0.318, 7.854, 8.136], [0.245, 6.421, 8.91], [3.175, 8.476, 10.972], [8.157, 9.908, 6.601], [3.195, 4.359, 15.127], [4.162, 3.597, 8.588], [9.952, 2.638, 12.33], [4.102, 7.295, 11.571], [7.372, 3.883, 6.006], [3.384, 2.216, 8.189], [7.768, 0.681, 8.743], [3.17, 9.232, 7.494], [5.41, 7.195, 6.735], [4.159, 3.865, 10.16], [7.672, 6.478, 10.626], [1.783, 10.383, 12.322], [5.585, 6.609, 8.25], [2.811, 0.039, 6.6], [0.721, 10.282, 11.119], [9.612, 7.793, 7.015], [8.996, 4.578, 7.891], [4.389, 8.449, 6.803], [5.712, 3.369, 8.103], [7.302, 8.562, 12.178], [4.27, 0.028, 23.117], [9.559, 5.258, 19.771], [5.743, 0.029, 21.732], [0.531, 8.663, 18.308], [2.978, 8.785, 23.489], [8.263, 7.027, 21.538], [3.49, 10.0, 14.848], [10.423, 1.017, 16.13], [0.71, 1.983, 17.822], [8.266, 3.528, 21.539], [4.268, 8.837, 18.847], [4.27, 3.528, 23.12], [6.854, 5.281, 22.024], [2.042, 7.055, 18.211], [5.925, 5.24, 17.945], [5.738, 7.029, 21.73], [0.171, 1.778, 23.54], [0.171, 8.78, 23.542], [3.007, 0.046, 19.459], [4.51, 3.536, 17.706], [8.567, 3.47, 19.399], [2.385, 1.712, 16.25], [1.818, 5.107, 19.961], [3.017, 0.029, 21.531], [5.418, 8.777, 23.545], [9.627, 8.824, 19.771], [9.522, 3.528, 23.12], [6.661, 0.006, 18.041], [1.604, 5.283, 22.018], [9.951, 3.653, 17.85], [7.148, 1.788, 19.879], [1.507, 0.034, 18.127], [1.608, 1.78, 22.017], [0.486, 7.032, 21.727], [7.072, 5.282, 19.804], [6.858, 1.778, 22.025], [4.355, 1.583, 19.294], [9.597, 1.547, 19.13], [5.196, 5.679, 14.24], [8.356, 7.038, 19.428], [5.742, 3.529, 21.733], [4.285, 5.621, 19.161], [1.607, 8.781, 22.015], [0.491, 0.03, 21.726], [0.169, 5.28, 23.542], [5.416, 5.28, 23.546], [1.479, 6.461, 14.138], [3.213, 3.645, 19.41], [9.52, 7.029, 23.12], [8.268, 0.022, 21.539], [7.1, 8.744, 19.912], [1.556, 9.084, 13.262], [5.717, 9.091, 15.945], [8.327, 10.402, 19.367], [3.015, 3.531, 21.536], [9.525, 0.026, 23.119], [8.229, 5.281, 23.493], [8.231, 1.781, 23.494], [1.688, 10.49, 15.3], [2.975, 5.285, 23.489], [1.91, 8.801, 19.957], [0.666, 3.822, 14.52], [6.856, 8.779, 22.023], [3.011, 7.038, 21.534], [0.49, 3.531, 21.727], [2.979, 1.782, 23.488], [4.267, 7.031, 23.118], [5.419, 1.778, 23.546], [0.567, 5.3, 18.362], [5.217, 1.731, 16.098], [8.229, 8.778, 23.496], [5.922, 1.895, 18.101], [1.239, 5.617, 16.387], [5.89, 8.786, 17.844], [1.945, 3.632, 17.909], [9.874, 6.978, 17.986], [4.546, 7.584, 13.136], [6.128, 0.307, 15.276], [3.696, 2.905, 16.169], [3.992, 7.103, 15.529], [9.244, 9.695, 17.451], [0.188, 7.857, 13.727], [5.916, 5.128, 15.946], [1.883, 1.884, 19.836], [7.903, 0.548, 15.488], [4.493, 8.623, 14.683], [2.351, 7.15, 16.31], [6.767, 7.125, 17.946], [3.34, 7.23, 19.564], [7.128, 3.529, 17.953], [1.086, 2.84, 13.096], [1.422, 8.707, 16.318]]}, "structure_after_r2SCAN": {"cell_angstrom": [10.5, 10.5, 29.0], "elements": "O Si Si Si O O O Si O O O Si Si O Si O Si Si Si O Si O O Si O O O Si Si O O O O O Si O O Si O O Si O O O O Si O O Si O O O O Si O Si O O O Si Si O O Si O O O O O O O O Hf O O Hf O O O O Hf O O Hf Hf O Hf O O O Hf O Hf O O O O O Hf O Hf O O O Hf O O Hf O O Hf Hf O O Hf O O O O Hf Hf O O O O Hf O Hf O O Hf O O O Hf O O O Hf O Hf O O Hf O Ga O O O Ga Al O O Ga O O O Al Ga O Ga O Ga O", "tags": "11100011111001000110111001011001110001011000001100101011000001110010000121212211121221122211111221212111221211112122221122111122221211222222112111111111111111111111", "positions_angstrom": [[2.466, 3.339, 11.998], [3.735, 4.219, 11.633], [6.686, 7.012, 9.482], [1.159, 3.825, 6.243], [6.919, 7.622, 6.259], [6.469, 1.469, 6.48], [10.409, 4.089, 10.154], [9.654, 2.906, 10.883], [1.705, 0.928, 13.392], [7.597, 0.5, 11.496], [3.361, 0.213, 11.509], [8.874, 3.632, 6.568], [10.361, 4.846, 8.744], [10.034, 9.166, 14.499], [3.841, 4.795, 6.047], [1.033, 4.197, 7.83], [7.846, 0.888, 7.157], [8.055, 1.244, 10.189], [4.023, 9.697, 10.441], [4.77, 3.497, 5.648], [8.123, 6.898, 12.022], [9.763, 1.262, 10.032], [6.003, 9.901, 13.402], [8.081, 8.376, 7.142], [1.217, 0.791, 8.48], [9.674, 6.948, 12.471], [1.856, 8.238, 7.66], [6.684, 9.722, 11.949], [0.376, 0.037, 9.611], [8.982, 2.022, 6.862], [10.392, 9.069, 9.112], [4.986, 4.207, 12.649], [5.552, 7.068, 10.621], [7.15, 6.145, 13.076], [2.26, 1.358, 7.377], [3.602, 4.779, 7.646], [3.718, 9.927, 8.87], [9.51, 10.252, 15.582], [2.317, 4.683, 5.454], [8.072, 2.84, 10.488], [1.908, 4.931, 14.696], [7.567, 8.204, 8.702], [1.594, 2.268, 6.228], [10.159, 4.002, 5.617], [4.715, 6.122, 5.725], [6.066, 3.047, 6.531], [3.327, 5.795, 11.455], [5.6, 9.732, 10.724], [0.318, 7.854, 8.136], [0.245, 6.421, 8.91], [3.322, 8.284, 10.808], [8.157, 9.908, 6.601], [3.48, 4.306, 14.86], [4.162, 3.597, 8.588], [10.073, 2.573, 12.331], [4.207, 7.123, 11.497], [7.372, 3.883, 6.006], [3.384, 2.216, 8.189], [7.768, 0.681, 8.743], [3.17, 9.232, 7.494], [5.41, 7.195, 6.735], [4.216, 3.787, 10.145], [7.881, 6.329, 10.423], [1.984, 10.283, 12.269], [5.585, 6.609, 8.25], [2.811, 0.039, 6.6], [0.93, 10.294, 11.063], [9.612, 7.793, 7.015], [8.996, 4.578, 7.891], [4.389, 8.449, 6.803], [5.712, 3.369, 8.103], [7.639, 8.462, 11.874], [4.579, -0.043, 22.755], [9.872, 5.183, 19.446], [6.051, -0.042, 21.37], [0.8, 8.595, 17.978], [3.286, 8.714, 23.127], [8.571, 6.956, 21.176], [3.812, 9.832, 14.834], [10.69, 0.91, 15.805], [1.022, 1.939, 17.461], [8.575, 3.457, 21.177], [4.586, 8.745, 18.595], [4.579, 3.457, 22.758], [7.163, 5.21, 21.662], [2.364, 7.034, 17.961], [6.257, 5.153, 17.62], [6.046, 6.958, 21.368], [0.48, 1.707, 23.178], [0.48, 8.708, 23.18], [3.319, -0.038, 19.087], [4.827, 3.464, 17.394], [8.878, 3.396, 19.055], [2.697, 1.699, 15.98], [2.153, 5.043, 19.621], [3.326, -0.042, 21.169], [5.727, 8.706, 23.183], [9.89, 8.742, 19.435], [9.831, 3.457, 22.758], [6.966, -0.021, 17.709], [1.913, 5.212, 21.656], [10.272, 3.582, 17.53], [7.469, 1.731, 19.535], [1.923, -0.101, 17.582], [1.916, 1.709, 21.655], [0.795, 6.96, 21.365], [7.39, 5.176, 19.47], [7.166, 1.707, 21.663], [4.659, 1.513, 18.981], [9.918, 1.46, 18.775], [5.466, 5.578, 14.018], [8.686, 6.941, 19.077], [6.051, 3.458, 21.371], [4.613, 5.532, 18.83], [1.915, 8.71, 21.654], [0.8, -0.041, 21.364], [0.478, 5.209, 23.181], [5.724, 5.209, 23.184], [1.705, 6.297, 13.817], [3.519, 3.559, 19.066], [9.829, 6.958, 22.758], [8.577, -0.049, 21.177], [7.353, 8.673, 19.501], [1.815, 8.958, 13.149], [6.1, 8.961, 15.794], [8.645, 10.357, 19.008], [3.324, 3.46, 21.174], [9.834, -0.045, 22.757], [8.537, 5.21, 23.131], [8.54, 1.71, 23.132], [2.04, 10.365, 15.238], [3.284, 5.214, 23.127], [2.135, 8.837, 19.605], [0.908, 3.707, 14.52], [7.164, 8.708, 21.661], [3.319, 6.967, 21.172], [0.798, 3.46, 21.365], [3.287, 1.71, 23.126], [4.576, 6.959, 22.756], [5.728, 1.707, 23.184], [0.885, 5.225, 18.05], [5.506, 1.653, 15.793], [8.537, 8.707, 23.134], [6.226, 1.844, 17.789], [1.591, 5.602, 16.134], [6.275, 8.689, 17.687], [2.257, 3.59, 17.582], [10.196, 6.898, 17.668], [4.72, 7.466, 13.01], [6.424, 0.174, 15.111], [4.019, 2.85, 15.858], [4.373, 7.012, 15.395], [9.512, 9.631, 17.133], [0.428, 7.727, 13.577], [6.248, 4.96, 15.643], [2.16, 1.763, 19.43], [8.179, 0.53, 15.162], [4.898, 8.546, 14.498], [2.712, 7.094, 16.078], [7.13, 6.997, 17.613], [3.701, 7.127, 19.248], [7.455, 3.448, 17.607], [1.211, 2.684, 13.105], [1.554, 8.484, 15.948]]}, "run_times": ["melt and quench of 2 cells with the learned potential PET-MAD, 64 runs (164 atoms): 2,758 to 4,999 s each on 4 vCPUs (AMD EPYC, Intel Xeon).", "r²SCAN relaxation, 128 runs (164 atoms): 114 to 558 s each on 16 vCPUs (AMD EPYC, Intel Xeon).", "HSE06 single point, 4 runs (164 atoms): 427 to 525 s each on 16 vCPUs (AMD EPYC)."]}